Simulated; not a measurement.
{"formula": "TiVO4", "space_group": "Pmn2_1", "property": "spontaneous polarisation and its reversal", "method": {"name": "r²SCAN+U (U = 1.4 eV on Ti and 1 eV on V), by the Berry phase along a path from a relaxed non-polar structure, at 0 K", "program": "The DFT code, with our own scripts for that structure, the path, the branch and the barrier", "known_error": "In our tests on 22 ferroelectric phases, the polarisation at 0 K was typically 28% from the one measured at finite temperature and usually too high, by half or more in all five with barriers under 5 meV per atom. At worst it was 6.6 times the measured one in SrBi₂Ta₂O₉ and 3.5 times in Sn₂P₂S₆, or 1.9 and 2.3 times other published values, which we took up only after seeing those misses. No measurement tests the barrier or the field."}, "notes": ["The polarisation is the change from the reference, a non-polar structure halfway to the reversed crystal, on the one branch that the Berry phase follows over 5 points of a path from there to the crystal, which are interpolated and not relaxed. It is the charge that this route carries, and one that moves other atoms, or turns whole molecules, can give another size or the opposite sign.", "The shifts of the crystal's sites run from the reference to the crystal, and are measured from the mean of the O atoms.", "The reference is the top of the path. Another route could be easier.", "References were sought only in the crystal's primitive cell. An antipolar order that needs a larger cell wasn't tried, and could lie far lower, even below the crystal.", "The remaining notes are on the crystal's structure and ground state.", "r²SCAN+U can choose the wrong magnetic order, or give one to a crystal that really has none.", "A U can give moments to a compound with one d electron that really has none, as it does the metal SrVO₃, and VO₂, whose ions really pair."], "caution": "Some of these results are doubtful; see the notes after them.", "values": {"spontaneous_polarisation_μC_per_cm2": 8.9, "switching_barrier_upper_bound_meV_per_atom": 16.6, "polar_well_depth_upper_bound_meV_per_atom": null, "ideal_switching_field_upper_bound_MV_per_cm": null, "its_components_along_the_axes_μC_per_cm2": {"c": -8.9}, "quanta_between_branches_μC_per_cm2": {"c": 113}, "shifts_along_the_polarisation_Å": {"Ti": 0.09, "V": -0.03, "O1": -0.03, "O2": -0.02, "O3": 0.03, "O4": 0.03}, "reference_band_gap_eV": 0.38, "reference_energy_above_the_crystal_meV_per_atom": null, "reference_structure": {"space_group": "C222_1", "cell": {"a": 5.278, "b": 5.348, "c": 9.51}, "sites": [["Ti", "4a", 0.2352, 0, 0], ["V", "4b", 0, 0.2798, 0.25], ["O", "8c", 0.013, 0.2494, 0.4544], ["O", "8c", 0.2497, 0.0084, 0.2102]]}}, "structure": {"cell": {"a": 3.829, "b": 3.695, "c": 9.579}, "sites": [["Ti", "2a", 0, 0.2391, 0], ["V", "2a", 0, 0.7019, 0.263], ["O", "2a", 0, 0.2452, 0.2231], ["O", "2a", 0, 0.2488, 0.8012], ["O", "2a", 0, 0.7435, 0.0525], ["O", "2a", 0, 0.7502, 0.4612]], "relaxed_in": "r²SCAN+U (U = 1.4 eV on Ti and 1 eV on V)", "starting_structure": "a calculated one from the Alexandria database"}, "ground_state": {"method": "r²SCAN+U", "program": "dft", "energy_above_hull_meV_per_atom": 28, "magnetic_order": "ferromagnetic", "kind_of_order_is_decided_in_this_method": false}, "notes_on_the_results": {"notes": ["Relaxed with its symmetry held, the reference came out 16.6 meV per atom above the crystal. It is given with its own axes, origin and order of sites.", "The ideal field, which is too unsure to be given as a value, came out as 41.9 MV/cm, from the path's steepest slope of the energy against the polarisation, with the whole crystal turning over at once. Real crystals switch at far lower fields, by moving the walls between domains, if they don't break down first.", "The path has a gap at every point that was calculated.", "With a U this crystal's electrons have several states, which weren't searched again in the reference. That could therefore lie lower, so its energy, the well's depth and the field aren't given as values. Where a reference slides back into the crystal, it is relaxed again from a symmetric filling of the orbitals, which can leave it tens of meV per atom too high.", "The remaining notes are on the crystal's structure and ground state.", "Another structure of this formula, one from Alexandria in space group C2/m, lies 23 meV per atom below the crystal.", "The magnetic order is undecided, since the lowest states are too close to rank with confidence.", "The gap depends on the order: in r²SCAN+U and on the same k-points, another state, with opposed spins and no net moment, has a gap that is 0.06 eV wider."]}, "run_times": {"this_property": ["r²SCAN+U relaxation (12 atoms, 128 k-points, spin-polarised, 8 steps): 40 s on 16 vCPUs (AMD EPYC).", "r²SCAN+U single point (12 atoms, 300 k-points, spin-polarised): 55 s on 4 vCPUs (AMD EPYC).", "r²SCAN+U single point with band energies, 3 runs (12 atoms, 300 k-points, spin-polarised): from 23 s (bands at 25 k-points) to 45 s (bands at 274 k-points) on 16 vCPUs (AMD EPYC), summing to 92 s.", "r²SCAN+U single point with Berry-phase polarisation, 2 runs (12 atoms, 192 k-points, spin-polarised): 66 s to 2.8 min each on 4 vCPUs (AMD EPYC).", "r²SCAN+U single point with Berry-phase polarisation, 3 runs (12 atoms, 192 k-points, spin-polarised): 46 to 49 s each on 16 vCPUs (AMD EPYC), summing to 2.4 min.", "Together these used 93 vCPU-minutes."]}}